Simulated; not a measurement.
{"formula": "CuSe", "space_group": "P6_3/mmc", "property": "band gap", "method": {"name": "HSE06, without phonons or spin–orbit coupling", "program": "dft", "known_error": "In our tests HSE06 closed several narrow gaps, of up to 0.3 eV, and an optical one of 0.75 eV. A zero can also be false where the real crystal has a lower symmetry."}, "notes": ["The calculation keeps the crystal's symmetry, so it could miss a gap that needs orbitals or charges to order, or atoms to pair."], "values": {"band_gap_eV": 0.0}, "structure": {"cell": {"a": 3.985, "c": 17.351}, "sites": [["Cu", "2c", "1/3", "2/3", 0.25], ["Cu", "4f", "1/3", "2/3", 0.6077], ["Se", "2d", "1/3", "2/3", 0.75], ["Se", "4e", 0, 0, 0.0693]], "relaxed_in": "r²SCAN", "starting_structure": "a calculated one from the Materials Project"}, "ground_state": {"method": "r²SCAN", "program": "dft", "energy_above_hull_meV_per_atom": 22, "band_gap_eV": 0.0, "magnetic_order": "none"}, "notes_on_the_results": {"notes": ["The remaining notes are on the crystal's structure and ground state.", "The crystal lies 22 meV per atom above another structure of this formula, one from our own calculations in space group P-3m1."]}, "run_times": {"this_property": ["HSE06 single point with band energies (12 atoms, 98 k-points, bands at 9 k-points): 2.8 min on 16 vCPUs (AMD EPYC).", "HSE06 single point (12 atoms, 98 k-points): 46 s on 16 vCPUs (AMD EPYC).", "Together these used 58 vCPU-minutes."]}}